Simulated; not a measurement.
{"formula": "ScIn3S6", "space_group": "P2_1/m", "property": "spin–orbit splittings at the band edges", "method": {"name": "r²SCAN with spin–orbit coupling", "program": "dft", "known_error": "In our tests on 11 semiconductors with no atom heavier than tellurium, r²SCAN's split-off energies were typically 5% under the measured ones (in Carrier and Wei, arXiv:cond-mat/0403409), while its gaps are usually too narrow, and its spin splittings have had only one test against measurement (Sakano et al., arXiv:1205.3005)."}, "notes": ["The bands, and so the gap, were made self-consistent with spin–orbit coupling, with no atom moved.", "The crystal has an inversion, which with time reversal keeps every level twofold, so no band's spins are split.", "Coordinates of k are in the reciprocal axes of the conventional cell.", "The remaining notes are on the crystal's structure and ground state.", "The gap in r²SCAN is typically 20 to 30% too narrow, by our tests."], "values": {"r²SCAN_gap_without_the_coupling_eV": 1.62, "r²SCAN_gap_with_the_coupling_eV": 1.62, "valence_top_at": "near k = (0.5, 0.18, 0)", "conduction_bottom_at": "zone-boundary point k = (0.5, 0, −0.5)", "valence_spin_splitting_meV": 0, "valence_spin_splitting_coefficient_α_eV_Å": 0, "conduction_spin_splitting_meV": 0, "conduction_spin_splitting_coefficient_α_eV_Å": 0}, "structure": {"cell": {"a": 10.662, "b": 3.8, "c": 11.128, "beta": 111.35}, "sites": [["Sc", "2e", 0.1909, 0.25, 0.0446], ["In", "2e", 0.3345, 0.25, 0.4309], ["In", "2e", 0.5907, 0.25, 0.166], ["In", "2e", 0.9843, 0.25, 0.7031], ["S", "2e", 0.1067, 0.25, 0.4537], ["S", "2e", 0.2392, 0.25, 0.8047], ["S", "2e", 0.5646, 0.25, 0.3973], ["S", "2e", 0.5963, 0.25, 0.929], ["S", "2e", 0.7678, 0.25, 0.7552], ["S", "2e", 0.9608, 0.25, 0.093]], "relaxed_in": "r²SCAN", "starting_structure": "a calculated one from the Alexandria database"}, "ground_state": {"method": "r²SCAN", "program": "dft", "energy_above_hull_meV_per_atom": 85, "magnetic_order": "none"}, "notes_on_the_results": {"notes": ["Without the coupling, neither edge is a threefold level that lies clear of the other bands, so no split-off energy is given."]}, "run_times": {"this_property": ["r²SCAN+SOC single point with band energies (20 atoms, 24 k-points, with a search for the band edges over many further k-points): 25 s on 16 vCPUs (AMD EPYC)."]}}